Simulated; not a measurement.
{"formula": "Ag2BeSiS4", "space_group": "I-4", "property": "Seebeck coefficient against doping and temperature", "of": {"carriers": "holes"}, "method": {"name": "Boltzmann equation at a constant relaxation time, on HSE06's bands with spin–orbit coupling, as our own script fitted them to its levels and r²SCAN's", "program": "The DFT code and BoltzTraP2 26.3.1"}, "notes": ["BoltzTraP2 interpolated the bands from 241 k-points that symmetry leaves distinct, and misses further points near the edges by about 2 meV.", "Each mass is that of one parabolic band with as many holes and the same conductivity or Seebeck coefficient.", "The values without an axis are for grains of all orientations side by side.", "While one sign of carrier conducts, the coefficient depends on how the relaxation time changes with energy, and not on its length. The second set of values has scattering in proportion to the density of states, which in doped crystals missed measurements by more, nearly always falling short, and sometimes had the wrong sign.", "Doping only moves the Fermi level in the static crystal's bands, which is crude at 10²¹ per cm³. Phonon drag and polarons are left out, and whether the crystal can be so doped or so heated isn't calculated.", "The remaining notes are on the crystal's structure and ground state.", "r²SCAN puts Cu's and Ag's filled d levels too high, so such a compound's gap is typically 0.6 to 1.1 eV too narrow, and can close."], "caution": "Some of these results are doubtful; see the notes after them.", "values": {"net_doping_per_cm3": [1e+18, 1e+19, 1e+20, 1e+21], "seebeck_coefficient_microvolt_per_K": {"300 K": [636, 439, 252, 121], "600 K": [760, 562, 366, 184], "900 K": [808, 610, 412, 218]}, "seebeck_coefficient_with_scattering_by_density_of_states_microvolt_per_K": {"300 K": [539, 342, 156, 33], "600 K": [664, 466, 271, 110], "900 K": [737, 539, 343, 164]}, "seebeck_coefficient_by_axis_microvolt_per_K": {"a": {"300 K": [641, 444, 258, 123], "600 K": [762, 563, 367, 184], "900 K": [808, 610, 412, 218]}, "c": {"300 K": [614, 417, 230, 111], "600 K": [750, 552, 358, 185], "900 K": [808, 610, 412, 222]}}, "conductivity_over_relaxation_time_1e18_per_ohm_m_s": {"300 K": [0.024, 0.24, 2.3, 18], "600 K": [0.017, 0.17, 1.7, 15], "900 K": [0.014, 0.14, 1.4, 13]}, "conductivity_over_relaxation_time_by_axis_1e18_per_ohm_m_s": {"a": {"300 K": [0.029, 0.29, 2.8, 23], "600 K": [0.021, 0.21, 2.1, 19], "900 K": [0.017, 0.17, 1.7, 16]}, "c": {"300 K": [0.014, 0.14, 1.3, 8.3], "600 K": [0.0088, 0.088, 0.86, 7.3], "900 K": [0.0069, 0.069, 0.68, 6.3]}}, "fermi_level_below_the_valence_band_top_eV": {"300 K": [-0.12, -0.06, 0.01, 0.1], "600 K": [-0.32, -0.2, -0.08, 0.06], "900 K": [-0.54, -0.36, -0.18, 0.01]}, "conductivity_mass_in_electron_masses": {"300 K": [1.2, 1.2, 1.2, 1.6], "600 K": [1.6, 1.6, 1.7, 1.9], "900 K": [2.0, 2.0, 2.1, 2.2]}, "seebeck_mass_in_electron_masses": {"300 K": [3.0, 3.0, 3.2, 4.6], "600 K": [3.9, 3.9, 4.0, 4.2], "900 K": [3.8, 3.8, 3.8, 3.8]}, "highest_power_factor_over_relaxation_time_1e10_W_per_m_K2_s": {"300 K": 26, "600 K": 51, "900 K": 61}, "doping_at_that_power_factor_per_cm3": {"300 K": 1e+21, "600 K": 1e+21, "900 K": 1e+21}, "seebeck_coefficient_at_that_power_factor_microvolt_per_K": {"300 K": 121, "600 K": 184, "900 K": 218}, "gap_of_these_bands_eV": 3.37}, "structure": {"cell": {"a": 5.63, "c": 9.646}, "sites": [["Ag", "2a", 0, 0, 0], ["Ag", "2c", 0, 0.5, 0.25], ["Be", "2b", 0, 0, 0.5], ["Si", "2d", 0, 0.5, 0.75], ["S", "8g", 0.1858, 0.25, 0.6232]], "relaxed_in": "r²SCAN", "starting_structure": "a calculated one from the Alexandria database"}, "ground_state": {"method": "r²SCAN", "program": "dft", "energy_above_hull_meV_per_atom": 0, "magnetic_order": "none"}, "notes_on_the_results": {"notes": ["The bands are r²SCAN's, corrected by a fit to HSE06's own levels at 56 k-points. Near the edges the fit misses a point that is left out of it by about 1 meV, on average.", "The bands have a gap of 3.37 eV, against a gap of 2.68 eV in r²SCAN with spin–orbit coupling.", "Within 0.3 eV of their top, the valence bands have maxima at a point near k = (0.62, 0.04, 0.01) (4 valleys), at Γ (one valley, 0.14 eV lower) and at a point near k = (0.2, 0.61, 0) (4 valleys, with one spin, 0.29 eV lower). Here k is in the reciprocal axes of the conventional cell. Valleys with a barrier of under 15 meV between them count as one. Where the coupling parts the spins, a valley that is named for a point may lie beside it.", "The highest power factor is sought among the dopings of 10¹⁷ to 10²¹ per cm³ that give the coefficient the carriers' own sign, and leave the Fermi level within 0.5 eV of the gap. At 300, 600 and 900 K it is still rising at one of those limits."], "on_the_method": {"known_error": "In our only tests with gaps over 1 eV in r²SCAN, on three oxides and TiCoSb, whose gaps reach 2.2 eV, it fell short of all 14 measured coefficients, typically by a third."}}, "run_times": {"this_property": ["r²SCAN+SOC single point with band energies, 4 runs (8 atoms, 4×4×4 k-mesh): from 10 s (bands at 39 k-points) to 20 s (bands at 96 k-points) on 16 vCPUs (AMD EPYC), summing to 61 s.", "r²SCAN+SOC single point with band energies, 2 runs (8 atoms, 4×4×4 k-mesh): 15 s (bands at 8 k-points) and 17 s (bands at 13 k-points) on 4 vCPUs (AMD EPYC).", "Gaussian-process model of a hybrid's correction to the bands, 3 runs: 1 to 2 s each on 4 vCPUs, summing to 4 s.", "HSE06+SOC single point with band energies, 2 runs (8 atoms, 32 k-points, light settings): 1.8 min (bands at 20 k-points) and 2.8 min (bands at 28 k-points) on 16 vCPUs (AMD EPYC).", "BoltzTraP2, band interpolation and Boltzmann transport (8 atoms, 12 bands, 241 irreducible k-points): 6 s on 4 vCPUs (AMD EPYC).", "BoltzTraP2, band interpolation and search for valleys (8 atoms, 12 bands, 241 irreducible k-points): 4 s on 4 vCPUs (AMD EPYC).", "Together these used 93 vCPU-minutes."]}}